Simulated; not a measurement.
{"formula": "Ba(IO3)2·H2O", "space_group": "C2/c", "property": "relaxed structure and ground state", "method": {"name": "r²SCAN", "program": "VASP 6.6.1", "in_general": "The crystal is relaxed with density functional theory in VASP, a plane-wave PAW code, using r²SCAN, a meta-GGA functional, with spin. DFT starts from a learned potential's guess (PET-MAD or PET-OMat) where that lies near the starting structure, and from the starting structure too where the guess goes far. A few collinear magnetic orders are tried wherever a moment survives, and the relaxation keeps the starting symmetry unless such an order lowers it. All this is at 0 K, for perfectly ordered crystals, without zero-point energy, spin–orbit coupling, a Hubbard U or long-range dispersion forces. VASP gives the energies, forces and stresses, and our own optimiser moves the atoms and the cell, with the stress corrected for the finite cutoff."}, "structure": {"cell": {"a": 13.214, "b": 8.021, "c": 9.024, "beta": 131.36}, "sites": [["Ba", "4e", 0, 0.1398, 0.25], ["H", "8f", 0.0328, 0.265, 0.8626], ["I", "8f", 0.186, 0.464, 0.6959], ["O", "4e", 0, 0.8043, 0.25], ["O", "8f", 0.0873, 0.3449, 0.0925], ["O", "8f", 0.1471, 0.0493, 0.6342], ["O", "8f", 0.1844, 0.4076, 0.5007]], "relaxed_in": "r²SCAN", "starting_structure": "a measured one from the Crystallography Open Database", "before_relaxation": {"space_group": "C2/c", "cell": {"a": 13.169, "b": 7.987, "c": 9.048, "beta": 131.23}, "sites": [["Ba", "4e", 0, 0.1412, 0.25], ["H", "8f", 0.0321, 0.26, 0.8604], ["I", "8f", 0.1882, 0.4663, 0.6974], ["O", "4e", 0, 0.8015, 0.25], ["O", "8f", 0.0892, 0.343, 0.0969], ["O", "8f", 0.145, 0.0503, 0.6326], ["O", "8f", 0.1864, 0.4098, 0.5028]]}}, "values": {"volume_Å3_per_atom": 14.96, "density_g_per_cm3": 4.67, "formation_energy_eV_per_atom": -1.143, "cohesive_energy_eV_per_atom": 3.55, "band_gap_eV": 4.26, "least_direct_gap_eV": 4.31, "magnetic_order": "none"}, "measured": ["Measured at an unlisted temperature: a = 13.169 Å, b = 7.987 Å, c = 9.048 Å and β = 131.23° (Kellersohn et al., Acta Crystallographica B, 1992; COD 2100756). The relaxed volume is 0.3% larger. In the measured cell, the relaxed fractional coordinates put every atom within 0.05 Å of its measured place."], "notes_on_the_results": {"notes": ["Relaxed Ba(IO₃)₂·H₂O: space group C2/c, 24 atoms in the primitive cell, 14.96 Å³ per atom, 4.67 g/cm³", "Neighbours: Ba has 11 O at 2.69 to 3.19 Å. H has 1 O at 0.97 Å, and faces 1 O at 1.81 Å (O–H···O 165°). I has 3 O (1 at 1.79, 1 at 1.80 and 1 at 1.82 Å) [IO₃ trigonal pyramid]. O1 has 2 H at 0.97 Å (110° apart) and 1 Ba at 2.69 Å. O2 has 1 H at 1.81 Å on another atom, 1 I at 1.82 Å and 1 Ba at 2.87 Å. O3 has 1 I at 1.79 Å and 2 Ba at 2.72 and 3.14 Å. O4 has 1 I at 1.80 Å and 2 Ba at 2.90 and 3.19 Å.", "Formation energy: −1.143 eV per atom, from bcc Ba (space group Im-3m), H₂ molecules, solid I₂ (space group Cmce) and O₂ molecules.", "Magnetism: no moments survive from a start with parallel spins.", "Band gap (r²SCAN): 4.26 eV, indirect, from a point near k = (0, 0.5, 0) to the zone-boundary point k = (0.5, 0.5, 0). The least direct gap is 4.31 eV, at a point near k = (0.42, 0.46, 0). Here k is in the reciprocal axes of the conventional cell."]}, "run_times": {"this_calculation": ["VASP, r²SCAN single point (24 atoms, 16 k-points, spin-polarised, light settings): 11 min on 4 vCPUs (AMD EPYC).", "VASP, r²SCAN single point (24 atoms, 4×4×4 k-mesh): 3.6 min on 16 vCPUs (AMD EPYC).", "The learned potential PET-OMat, finite-difference Hessian to precondition DFT's relaxation (24 atoms): 10 s on 4 vCPUs (Intel Xeon).", "VASP, r²SCAN relaxation (24 atoms, 16 k-points, 4 steps): 6.8 min on 16 vCPUs (AMD EPYC).", "VASP, r²SCAN single point with band energies (24 atoms, 3×3×3 k-mesh, bands at 99 k-points): 27 min on 16 vCPUs (AMD EPYC).", "Together these used 11 vCPU-hours."]}}